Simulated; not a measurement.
{"fragment": "SiH3SiHSiH3", "formula": "Si3H7", "covered_by": "CH2CHCH2*, 4 in the cell, or 3.4 a nm²", "face": "CoSi(100)", "about": "Part of a network of reactions for the thermal atomic layer deposition of CoSi on itself. The slab was cut from the crystal at rev-vdW-DF2's lattice (a = 4.419 Å), and is 7.5 Å thick, with its lowest 50% of atoms held and Co and Si outermost. In rev-vdW-DF2 it had the lowest surface energy, by only 1 to 3%, of 29 endings of 6 low-index faces that aren't polar, each in its smallest cell, at chemical potentials midway between those of the film's equilibria with its two neighbouring solids. In rev-vdW-DF2's tests of this slab with Cl, CO and an adatom, a finer k-mesh than the energies' moved an energy of adsorption by up to 0.008 eV (0.5%), a wider cell (where the site was the same) by 0.005 eV (0.3%), and more held layers by 0.01 eV (0.7%), where the percentages are of those energies' mean size. The clean slab has no moment in rev-vdW-DF2, but r²SCAN+rVV10 has a magnetic state that is 20 meV an atom lower, which isn't used.", "method": "Plane-wave PAW DFT in our DFT code. rev-vdW-DF2 made the structures and vibrations, from starts that learned potentials proposed, and r²SCAN+rVV10, optB88-vdW and RPBE are single points on those structures. optB88-vdW is close kin to rev-vdW-DF2, so their agreement shows little. RPBE has no dispersion, so it binds large fragments too weakly, to the slab and to each other. A star marks what is adsorbed. Energies are electronic, with no zero-point energy unless they say so. PET-MAD ran with D3 dispersion. The slab is Co48Si48, with its lowest 48 atoms held, in a cell of 1.17 nm² by 25 Å, with a dipole correction. Its k-mesh is 2×2 shifted for structures and 3×3 for energies, which are extrapolated from a Gaussian smearing of 0.2 eV. Each energy had a search for lower electronic states. rev-vdW-DF2's also tested for a magnet, and the other methods have spin only where it found one. In a bond or a structure the slab's atoms are marked (s) and the layer's (l), and z is from the slab's highest atom under the layer alone. Atoms count as bonded within 1.22 times the sum of their covalent radii plus 0.1 Å, and hollows of different stacking aren't told apart. Wavenumbers are with the slab held still, so by the reduced mass the stretch of a bond to one of its atoms is too low, by up to about half where that atom is much the lighter. The layer is held still too, so the stretch of a heavy atom's bond to one of its light atoms can be several times too low. The layer's copies are spectators, and whatever the equation names is added to them. Every structure has that same count, which stay whole on the slab but are arranged anew, and its energy is taken against the layer alone, as its own search arranged it, which needn't be the lowest way. What is added can squeeze the spectators into the rest of a small cell, which can cost more than on a wide face at this coverage. Only a metal atom that is added, bare or in a complex, may bond to spectators, and not if one of its ligands is their like. Any other bond to one counts as another species, and so as another step. Whether such a layer would form, or last at a process's temperature, isn't tested here.", "the_layer_alone_in_rev-vdW-DF2": {"copies_by_their_bonds": {"C to 1 Co (×2); C to 1 Si": 4}}, "known_errors": ["Against 9 binding energies of H, O and small molecules on Ru, Rh and Ir, derived from measurements, the mean absolute error was 0.33 eV (29% of the mean size) in rev-vdW-DF2, 0.49 (43%) in r²SCAN+rVV10, 0.33 (29%) in optB88-vdW and 0.29 (25%) in RPBE. In rev-vdW-DF2, all of them were too strong. RPBE's error is mostly that of NH₃ and two alkanes, which it binds too weakly or not at all. In rev-vdW-DF2, 7 differences between them of over 0.2 eV (0.61 on average) were 25% off, and 100% had the right sign. So rev-vdW-DF2 missed our pass mark (0.2 eV and 25%, with differences under 50% off and 85% right in sign). Trends between faces are barely tested. No measured case had a halogen, a precursor or a large ligand, or was on Mo or a compound.", "That check is of clean faces. Among spectators only two values were checked, water's binding among O on Ru and CO's barrier to burning among O on Rh (with 0.44 of a layer, against the measured 0.5), and the mean absolute error was 0.18 eV (20% of the mean size) in rev-vdW-DF2, 0.33 (37%) in r²SCAN+rVV10, 0.18 (21%) in optB88-vdW and 0.27 (30%) in RPBE. These are too few for a pass.", "A lower arrangement may exist. A fragment that is no step's reactant has seldom had such a start.", "Of 161 random states and tops on covered faces, a search twice as long from another seed found one lower by over 0.1 eV for 29 (18%), by 1.12 eV at most, and only a higher one for 25. It found one for 1 of the 2 that had none.", "In 14 random cases with no spin in the narrower cells, VASP's r²SCAN+rVV10 gave the saddles' heights over their two ends within 0.008 eV of this program's on average (1.0% of their mean size), and 0.04 eV at worst."], "search": "The learned potential PET-MAD relaxed 68 starts, and then 64 changes to the lowest. Some were set aside, as it broke up (7 starts); it bonded to a spectator (7 starts); a spectator broke up (1 start). Another learned potential relaxed the lowest again. DFT relaxed 4 of the proposed structures.", "reaction": "3 SiH4(g) → SiH3SiHSiH3* + 2.5 H2(g)", "its_energy_eV": {"covered": {"rev-vdW-DF2": -1.15, "r²SCAN+rVV10": -1.34, "optB88-vdW": -0.95, "RPBE": 0.79, "range": "2.13 eV, 201% of their mean size (0.39 eV without RPBE)", "signs": "differ, but only by RPBE's"}, "clean": {"rev-vdW-DF2": -3.5, "r²SCAN+rVV10": -3.95, "optB88-vdW": -3.07, "RPBE": -2.16}}, "rise_from_the_clean_face_eV": {"rev-vdW-DF2": 2.35, "r²SCAN+rVV10": 2.61, "optB88-vdW": 2.12, "RPBE": 2.95, "range": "0.83 eV, 33% of their mean size (0.49 eV without RPBE)", "signs": "agree"}, "in_rev-vdW-DF2": {"bonded": "Si to 1 Co and 2 Si; H to 1 Si; Si to 1 Co; H to 1 Co", "bonded_on_the_clean_face": "Si to 1 Co and 1 Si; H to 1 Co (×3); Si to 2 Co and 3 Si; Si to 1 Co", "bonds_to_the_slab_Å": {"Si5–Co(s)": [2.23], "Si5–Si(s)": [2.54, 2.92], "H6–Si(s)": [1.9], "Si7–Co(s)": [2.32], "H8–Co(s)": [1.51]}, "own_bonds_Å": {"Si1–H2": 1.5, "Si1–H3": 1.5, "Si1–H4": 1.5, "Si1–Si5": 2.38, "Si5–H6": 1.6, "Si5–Si7": 2.39, "Si7–H8": 1.84, "Si7–H9": 1.5, "Si7–H10": 1.5}, "bader_charge_e": -0.1, "bader_charges_e": {"Si1": 1.92, "Si5": 0.58, "Si7": 1.56}, "work_function_eV": {"the_layer_alone": 4.07, "with_it": 4.44}, "wavenumbers_cm-1": "66 91 137 144 183 208 228 245 399 429 446 471 488 562 647 680 732 771 821 841 907 913 936 1682 1867 2083 2104 2123 2135 2143", "to_the_nearest_spectators_Å": ["H9–H(l) 1.91", "Si7–H(l) 2.83", "Si1–H(l) 2.96"], "structure_Å": "Si1 0.00 0.00 3.81; H2 1.50 0.04 3.82; H3 -0.51 1.35 4.18; H4 -0.44 -0.98 4.85; Si5 -0.82 -0.70 1.69; H6 -2.16 0.17 1.62; Si7 -2.19 -2.64 1.89; H8 -3.26 -3.98 1.23; H9 -1.43 -3.60 2.76; H10 -3.22 -2.15 2.87; Si(s) -1.43 -1.93 -0.89; Si(s) -1.93 0.56 -0.22; Co(s) 0.17 -0.41 -0.30; Co(s) -2.88 -3.49 -0.15; H(l) -1.89 -5.44 2.49; H(l) -4.93 -2.95 2.50; H(l) 0.43 2.16 1.82"}, "run_times": ["a search for a fragment's layers with the learned potential PET-MAD (176 atoms): 5,891 s on 16 vCPUs (AMD EPYC).", "anneals by molecular dynamics, and relaxations with a learned potential, and not DFT (128 atoms): 136 s on one shared H100.", "relaxations with a learned potential, and not DFT, 2 runs (128 to 138 atoms): 2 s each on one shared H100.", "rev-vdW-DF2 relaxation of a slab in our DFT code, 9 runs (128 to 138 atoms): 122 to 375 s each on 16 vCPUs (AMD EPYC, Intel Xeon).", "rev-vdW-DF2 single point on a slab in our DFT code, with a search for lower electronic states, 4 runs (128 to 138 atoms): 40 to 891 s each on 16 vCPUs (AMD EPYC, Intel Xeon).", "a search for a fragment's poses with the learned potential PET-MAD (106 atoms): 774 s on 16 vCPUs (AMD EPYC).", "a search for a fragment's poses among spectators with the learned potential PET-MAD (138 atoms): 1,078 s on 16 vCPUs (AMD EPYC).", "r²SCAN+rVV10 single point on a slab in our DFT code, with a search for lower electronic states, 2 runs (128 to 138 atoms): 271 to 359 s each on 16 vCPUs (Intel Xeon).", "optB88-vdW single point on a slab in our DFT code, with a search for lower electronic states, 2 runs (128 to 138 atoms): 127 to 144 s each on 16 vCPUs (Intel Xeon).", "RPBE single point on a slab in our DFT code, with a search for lower electronic states, 2 runs (128 to 138 atoms): 55 to 59 s each on 16 vCPUs (AMD EPYC, Intel Xeon).", "rev-vdW-DF2 force constants of an adsorbate by finite differences in our DFT code, 2 runs (138 atoms): 473 to 918 s each on 16 vCPUs (AMD EPYC, Intel Xeon)."]}